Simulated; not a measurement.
{"formula": "C13H13FO4S", "space_group": "P-1", "property": "refractive index and optical absorption", "method": {"name": "r²SCAN+rVV10 by independent particles, moved to HSE06's gap, without excitons, local fields, phonons or spin–orbit coupling", "program": "dft", "known_error": "In our tests on three crystals of molecules or rare-gas atoms the refractive index was 6 to 9% too high, partly because their relaxed cells are denser than the measured ones."}, "notes": ["Local fields, which are strong in a molecule or a molecular ion, would lower the index most along its bonds, and can halve the birefringence, though they hardly changed a carbonate's.", "The onsets rest on HSE06's gap, which is too narrow in such crystals, and leave out excitons, which lower a real edge and so take back much of that error, or reverse it. In our two tests, that gap lay 0.3 and 0.4 eV above the measured edge of absorption.", "Coordinates of k are in the reciprocal axes of the conventional cell.", "The remaining notes are on the crystal's structure and ground state.", "In a crystal of molecules, the gap in r²SCAN+rVV10 was typically 35 to 45% narrower than by G₀W₀ in our tests."], "structure": {"cell": {"a": 7.678, "b": 8.893, "c": 10.402, "alpha": 73.21, "beta": 78.62, "gamma": 66.27}, "sites": [["C", "2i", -0.003, 0.3764, 0.2874], ["C", "2i", 0.0223, 0.2315, 0.9551], ["C", "2i", 0.0242, 0.2113, 0.5221], ["C", "2i", 0.0545, 0.7315, 0.6009], ["C", "2i", 0.1359, 0.4321, 0.3035], ["C", "2i", 0.1619, 0.2671, 0.5381], ["C", "2i", 0.2126, 0.377, 0.4278], ["C", "2i", 0.2307, 0.5419, 0.2202], ["C", "2i", 0.3528, 0.546, 0.297], ["C", "2i", 0.3984, 0.8237, 0.2233], ["C", "2i", 0.4124, 0.874, 0.7603], ["C", "2i", 0.4668, 0.0746, 0.1764], ["C", "2i", 0.4887, 0.6333, 0.2669], ["H", "2i", 0.0247, 0.8738, 0.3959], ["H", "2i", 0.0467, 0.1608, 0.0589], ["H", "2i", 0.0508, 0.1451, 0.891], ["H", "2i", 0.0678, 0.5866, 0.8061], ["H", "2i", 0.1091, 0.3095, 0.9204], ["H", "2i", 0.2255, 0.2273, 0.6321], ["H", "2i", 0.2602, 0.9359, 0.788], ["H", "2i", 0.3151, 0.1314, 0.2068], ["H", "2i", 0.4377, 0.9048, 0.6506], ["H", "2i", 0.4082, 0.4076, 0.8178], ["H", "2i", 0.4884, 0.1062, 0.0663], ["H", "2i", 0.4306, 0.4024, 0.6467], ["H", "2i", 0.4478, 0.7381, 0.795], ["O", "2i", 0.2373, 0.9038, 0.1909], ["O", "2i", 0.2521, 0.4987, 0.9785], ["O", "2i", 0.3436, 0.4476, 0.4237], ["O", "2i", 0.4741, 0.1086, 0.7789], ["S", "2i", 0.2267, 0.6352, 0.0468], ["F", "2i", 0.1924, 0.7849, 0.6107]], "relaxed_in": "r²SCAN+rVV10", "starting_structure": "a measured one from the Crystallography Open Database"}, "values": {"refractive_index_at_long_wavelengths": 1.71, "electronic_permittivity": 2.93, "refractive_index_at_589_nm": 1.75, "refractive_index_at_589_nm_by_polarisation": {"at 51° from b": 1.58, "at 29° from c": 1.79, "at 27° from a": 1.87}, "birefringence_at_long_wavelengths": 0.251, "birefringence_at_589_nm": 0.289, "abbe_number": 26, "onset_of_direct_absorption_at_1_per_μm_eV": 4.53, "onset_above_band_gap_eV": 0.08, "onset_of_direct_absorption_at_10_per_μm_eV": 4.79, "direct_absorption_at_589_nm_per_μm": 0, "efficiency_of_an_ideal_solar_cell_0.5_μm_thick_by_direct_absorption_percent": 0.0}, "ground_state": {"method": "r²SCAN+rVV10", "program": "dft", "energy_above_hull_meV_per_atom": 243, "magnetic_order": "none"}, "notes_on_the_results": {"notes": ["Every transition is moved up by 0.87 eV, which makes the least direct gap 4.52 eV, as in HSE06. The band gap in HSE06 is 4.45 eV, and without phonons nothing is absorbed between the two.", "The transition across r²SCAN+rVV10's least direct gap, at the zone-boundary point k = (0.5, 0.5, 0), is forbidden or nearly so: its Kane energy 2|p|²/m is under 0.01 eV. The first transition at that point whose mean Kane energy is 1 eV or more lies 0.56 eV higher.", "Some polarisation reaches 1 per μm at 4.52 eV, and at 4.99 eV all of them do, a spread of 0.47 eV. The first polarisation lies at 26° from a and the last at 52° from b, 88° apart.", "Up to 12 eV, the mean ε₂, smoothed by 0.1 eV, has peaks of 4.9 at 5.1 eV, 2.8 at 6.3 eV and 2.4 at 7.8 eV.", "The remaining notes are on the crystal's structure and ground state.", "Its volume ends 6% smaller than in the measured structure from which it began. The calculation leaves out thermal and zero-point expansion."]}, "run_times": {"this_property": ["HSE06 single point with band energies (64 atoms, 12 k-points, bands at 6 k-points): 32 s on 32 vCPUs (Intel Xeon).", "r²SCAN+rVV10 single point with independent-particle optics (64 atoms, 36 k-points, 254 bands, k·p interpolation between the k-points): 1.7 min on 16 vCPUs (Intel Xeon).", "r²SCAN+rVV10 single point with independent-particle optics (64 atoms, 36 k-points, 1 k-point for the optics, 96 empty bands): 69 s on 16 vCPUs (Intel Xeon).", "Together these used 63 vCPU-minutes."]}}